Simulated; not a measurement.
{"kind": "a ferroelectric domain wall's energy and its barrier to moving", "material": "GaN", "phase": "wurtzite (P6₃mc), whose non-polar parent has flat hexagonal layers. That phase is assumed, and needn't be the stable one, nor switch in practice", "condition": "a bulk crystal strained across its polar axis, by −3% in both directions, with c relaxed, as in a film", "wall": "180° wall on (31-40), an IDB* with a kink every 3½ cells, whose step moves those kinks", "method": "Plane-wave PAW DFT at 0 K, with no applied field and no zero-point energy, in our DFT code, whose builds are named with the runs below. The main method is r²SCAN+rVV10, on whose forces the structures were relaxed. The periodic cell has 140 sites and two walls, and is 26 Å long. Its first two vectors are the single domain's, and its third was free, under that domain's own stress, so that the energies are enthalpies. The two domains were joined at a plane and relaxed, from 3 starts. The learned potential PET-MAD then relaxed 15 shaken or shifted copies of one wall, and found no other low form that passed our tests. The step is a climbing elastic band of 7 images, on which one wall moves by 0.74 Å to its next like place, everywhere at once. PET-MAD relaxed 4 starting paths, and DFT 2 of them, with steps that the potential proposed. All that was done again in r²SCAN and PBEsol, each from its own relaxed crystal. The values in LDA and HSE06 are single points on the main method's structures, stretched to each one's own lattice, which tend to agree better than separate relaxations would. Our DFT code's energies are on a 4×2×1 k-mesh through Γ, where the relaxations had it shifted, at a cutoff of 540 eV (510 in HSE06). Its search for lower electronic states was on for each of those points, which were closed shells, without spin. A real wall moves far more easily, by small nuclei and with the help of heat.", "numerical_checks": "In a few early wurtzites and PbTiO₃, VASP's wall energies and barriers on the same structures lay within 3% of these. In 19 walls a search three times as wide changed no energy by over 0.1%, and lowered no barrier by over 3.4 mJ/m² (7%). In short cells of 17 wurtzites and PbTiO₃ the RPA's wall energies lay 3 to 14% over r²SCAN's, and its barriers within 9%. In AgI, CuI and CuBr its energies were 25 to 290% higher, and its barriers up to 41%. In nine fluorites its energies lay within 3%, but for the Pbca wall's, which were about 10 mJ/m² (35 to 71%) lower, and its barriers were up to 54% higher. In longer cells GaN's values moved by under 1%, and the energy and barrier of PbTiO₃'s 90° wall by 1.5 and 11%.", "series": ["The 180° wall on (31-40), an IDB* with a kink every 3½ cells, whose step moves those kinks, in bulk GaN that is strained across its polar axis, changing the biaxial strain"], "lab_check": "No measured barrier or binding energy was found, nor any directly measured wall energy, so those are unchecked. The main method met five of six marks on walls' structure and gap, which were set beforehand. At GaN's (10-10) wall one domain's Ga layers lie 7.5 pm along c from the other's N layers, against a measured 8 ± 1 (7% less), and the wall expands by 4.7 pm, against 0 ± 4, which is the miss (1.7% of the planes' spacing; Labat et al., doi:10.1021/acsnano.5b03857). That plane is lower than (11-20), as is seen. The gap there is unchanged within 0.4%, where luminescence suggests a fall of 0.55% (arXiv:1607.04036). That met its mark only barely, so small changes of a gap shouldn't be trusted. In GaN with 31% Sc, the steps between facing columns are 2% larger for the metals, and 15% smaller for N, than those imaged in a film that its authors modelled at that share (arXiv:2312.08645).", "wall_energy_mJ_per_m2": {"r²SCAN+rVV10": 452.6, "r²SCAN": 424.6, "PBEsol": 422.4, "LDA": 461.6, "HSE06": 409.8}, "barrier_to_one_step_mJ_per_m2": {"r²SCAN+rVV10": 199.2, "r²SCAN": 196.2, "PBEsol": 191.3, "LDA": 204.4, "HSE06": 196.9}, "agreement": "The methods agree on the sign of the wall's energy, and span 11% of the largest value. The methods agree on the sign of the barrier, and span 6% of the largest value.", "frame": "The wall lies in the xy plane, with the domain A above it and B below, and a step moves it upwards, so that B grows. From the non-polar parent, A's cations are shifted against its anions towards +x, and B's towards −x, and at a 90° wall both towards +z as well. A row is a line of atoms along x.", "in_r²SCAN+rVV10": {"single_domain": {"lattice_Å": {"a": 3.082, "c": 5.251}, "tensile_stress_GPa": {"a": -15.1, "c": 0.0}, "change_of_polarisation_as_the_wall_passes_by_Berry_phases_µC_per_cm2": 294.6}, "expansion_across_the_wall_pm": 5, "offset_of_A's_cation_lattice_from_B's_along_x_and_y_pm": [76, -1], "rows_across_the_wall": {"columns": "element, height above the wall (Å), shift along x (Å) from the middle of its three anions in the basal plane and the two along c", "rows": ["Ga -6.0 -0.690", "Ga -5.8 -0.690", "Ga -5.3 -0.690", "Ga -5.1 -0.688", "Ga -4.6 -0.694", "Ga -4.3 -0.688", "Ga -3.8 -0.697", "Ga -3.6 -0.692", "Ga -3.1 -0.695", "Ga -2.8 -0.694", "Ga -2.3 -0.698", "Ga -2.1 -0.693", "Ga -1.6 -0.547", "Ga -1.4 -0.696", "Ga -0.9 -0.549", "Ga -0.6 -0.546", "Ga -0.1 -0.549", "Ga 0.1 0.549", "Ga 0.6 0.547", "Ga 0.9 0.550", "Ga 1.4 0.696", "Ga 1.6 0.547", "Ga 2.1 0.693", "Ga 2.3 0.698", "Ga 2.8 0.694", "Ga 3.1 0.695", "Ga 3.6 0.692", "Ga 3.8 0.697", "Ga 4.3 0.687", "Ga 4.6 0.694", "Ga 5.1 0.688", "Ga 5.3 0.690", "Ga 5.8 0.690", "Ga 6.0 0.689", "Ga 6.5 0.690"]}, "bonds_and_charges": {"about": "An ion's neighbours are the counter-ions within 1.27 times the mean of its three shortest bonds.", "in_a_domain": {"Ga": {"ions_by_number_of_neighbours": {"4": 2}, "shortest_mean_longest_bond_Å": [1.908, 1.915, 1.936], "least_and_most_Bader_charge": [1.68, 1.68]}, "N": {"least_and_most_Bader_charge": [-1.68, -1.68]}}, "within_2.9_Å_of_the_wall": {"Ga": {"ions_by_number_of_neighbours": {"4": 16}, "shortest_mean_longest_bond_Å": [1.868, 1.906, 1.965], "least_and_most_Bader_charge": [1.68, 1.7]}, "N": {"least_and_most_Bader_charge": [-1.7, -1.68]}}, "the_same_at_the_top_of_the_step": {"Ga": {"ions_by_number_of_neighbours": {"3": 1, "4": 15}, "shortest_mean_longest_bond_Å": [1.844, 1.904, 2.034], "least_and_most_Bader_charge": [1.66, 1.71]}, "N": {"least_and_most_Bader_charge": [-1.72, -1.68]}}}, "step": {"wall's_area_in_the_cell_Å2": 58.3, "images'_energies_meV": [0, 271, 621, 725, 629, 725, 624, 272, 0], "share_of_the_step's_dipole_by_formal_charges": [0.0, 0.12, 0.24, 0.34, 0.5, 0.66, 0.76, 0.88, 1.0], "furthest_move": "Ga, by 0.73 Å", "order": "The cell's 2 moving rows go one after another.", "field_that_would_tilt_every_image_below_the_start_to_first_order_MV_per_cm": 32.0}}, "in_r²SCAN": {"lattice_Å": {"a": 3.088, "c": 5.26}, "tensile_stress_GPa": {"a": -15.0, "c": 0.0}, "change_of_polarisation_as_the_wall_passes_by_Berry_phases_µC_per_cm2": 292.7}, "in_PBEsol": {"lattice_Å": {"a": 3.087, "c": 5.262}, "tensile_stress_GPa": {"a": -14.3, "c": 0.0}, "change_of_polarisation_as_the_wall_passes_by_Berry_phases_µC_per_cm2": 293.4}, "band_edges": {"about": "On the k-mesh, with the potentials lined up in the middles of the domains.", "r²SCAN+rVV10": {"gap_of_a_single_domain_eV": 2.442, "gap_of_the_cell_with_walls_eV": 2.531, "shifts_of_its_valence_and_conduction_edges_eV": [-0.02, 0.07]}, "HSE06": {"gap_of_a_single_domain_eV": 3.331, "gap_of_the_cell_with_walls_eV": 3.426, "shifts_of_its_valence_and_conduction_edges_eV": [-0.03, 0.07]}}, "structure_in_r²SCAN+rVV10": {"about": "The atoms within 5.5 Å of the plane where the domains were joined, in Å.", "cell": [[5.251, 0.0, 0.0], [0.0, 11.111, 0.0], [-0.001, 6.398, 26.002]], "atoms": ["Ga 2.243 5.040 -5.331", "N 0.307 5.039 -5.331", "Ga -0.381 0.337 -5.076", "N 2.933 0.338 -5.077", "Ga 2.240 2.050 -4.596", "N 0.307 2.050 -4.593", "Ga -0.380 8.455 -4.336", "N 2.934 8.455 -4.337", "Ga 2.239 -0.948 -3.853", "N 0.307 -0.947 -3.847", "Ga -0.383 5.467 -3.604", "N 2.933 5.463 -3.603", "Ga 2.241 7.169 -3.109", "N 0.307 7.171 -3.102", "Ga -0.384 2.475 -2.861", "N 2.941 2.483 -2.869", "Ga 2.239 4.180 -2.367", "N 0.314 4.177 -2.374", "Ga -0.383 -0.516 -2.110", "N 2.947 -0.520 -2.123", "Ga 2.263 1.183 -1.679", "N 0.298 1.183 -1.672", "Ga -0.384 7.608 -1.367", "N 2.947 7.602 -1.378", "Ga 2.264 9.300 -0.926", "N 0.301 9.304 -0.921", "Ga -0.362 4.649 -0.669", "N 2.930 4.634 -0.671", "Ga 2.264 6.307 -0.176", "N 0.307 6.321 -0.171", "Ga 0.358 1.628 0.177", "N 2.315 1.614 0.172", "Ga 2.984 3.286 0.669", "N -0.308 3.302 0.670", "Ga 0.358 9.746 0.928", "N 2.321 9.743 0.923", "Ga 3.006 0.327 1.368", "N -0.325 0.334 1.379", "Ga 0.359 6.754 1.680", "N 2.324 6.753 1.672", "Ga 3.005 8.452 2.113", "N -0.325 8.456 2.126", "Ga 0.383 3.756 2.367", "N 2.308 3.759 2.373", "Ga 3.006 5.461 2.861", "N -0.319 5.453 2.868", "Ga 0.382 0.766 3.110", "N 2.315 0.764 3.104", "Ga 3.005 2.469 3.603", "N -0.311 2.472 3.602", "Ga 0.383 8.884 3.856", "N 2.315 8.882 3.850", "Ga 3.002 10.592 4.339", "N -0.311 10.592 4.339", "Ga 0.382 5.887 4.595", "N 2.315 5.887 4.592", "Ga 3.002 7.599 5.080", "N -0.311 7.597 5.080", "Ga 0.379 2.896 5.330", "N 2.315 2.897 5.329"]}, "run_times": ["r²SCAN+rVV10 relaxation of the unit cell in our DFT code, with starts or steps proposed by the learned potential PET-MAD, and its Berry phases, 2 runs (4 atoms): 25 to 33 s each on 8 vCPUs (AMD EPYC).", "r²SCAN+rVV10 relaxations and elastic bands of a clean wall in our DFT code, with starts or steps proposed by the learned potential PET-MAD (140 atoms): 2,765 s on 8 vCPUs (AMD EPYC).", "r²SCAN+rVV10 single points in our DFT code, with a search for lower electronic states (140 atoms): 183 s on 8 vCPUs (AMD EPYC).", "LDA relaxation of the unit cell in our DFT code, with starts or steps proposed by the learned potential PET-MAD, and its Berry phases, 2 runs (4 atoms): 28 to 48 s each on 8 vCPUs (AMD EPYC).", "LDA single points in our DFT code, with a search for lower electronic states (140 atoms): 130 s on 8 vCPUs (AMD EPYC).", "HSE06 relaxation of the unit cell in our DFT code, with starts or steps proposed by the learned potential PET-MAD, 2 runs (4 atoms): 26 to 28 s each on 8 vCPUs (AMD EPYC).", "HSE06 single points in our DFT code, with a search for lower electronic states (140 atoms): 59 s on one H200.", "r²SCAN relaxation of the unit cell in our DFT code, with starts or steps proposed by the learned potential PET-MAD, and its Berry phases, 2 runs (4 atoms): 25 to 29 s each on 8 vCPUs (AMD EPYC).", "r²SCAN relaxations and elastic bands of a clean wall in our DFT code, with starts or steps proposed by the learned potential PET-MAD (140 atoms): 2,837 s on 8 vCPUs (AMD EPYC).", "r²SCAN single points in our DFT code, with a search for lower electronic states (140 atoms): 148 s on 8 vCPUs (AMD EPYC).", "PBEsol relaxation of the unit cell in our DFT code, with starts or steps proposed by the learned potential PET-MAD, and its Berry phases, 2 runs (4 atoms): 22 to 30 s each on 8 vCPUs (AMD EPYC).", "PBEsol relaxations and elastic bands of a clean wall in our DFT code, with starts or steps proposed by the learned potential PET-MAD (140 atoms): 2,315 s on 8 vCPUs (AMD EPYC).", "PBEsol single points in our DFT code, with a search for lower electronic states (140 atoms): 135 s on 8 vCPUs (AMD EPYC)."]}